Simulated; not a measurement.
{"formula": "BaMg2Sn2", "space_group": "I4/mmm", "property": "relaxed structure and formation energy", "method": {"name": "r²SCAN", "program": "dft", "known_error": "On alloys and other crystals with few anions or none in our tests, it missed measured formation enthalpies by 0.05 eV per atom and volumes by 1.5% on average. Its competing phases and elements may have used any of our builds. Put on one zero, their energies agreed within 0.13 meV per atom in nine of ten, but about one magnetic run in fifty ended in another state."}, "notes": ["A learned potential took the relaxation's first steps, and DFT finished it. No distortion of lower symmetry was looked for, except any that an order of spins or orbitals brings, so the crystal may be unstable against one.", "The values with spin–orbit coupling rest on a further run, with no atom moved. All the others leave it out.", "The hull is built from a list of measured and predicted phases of these elements, in the same method. Most of those were relaxed by a learned potential and then loosely by DFT, which in a few left the potential's cell as it was.", "The states at the Fermi level are averaged over about 0.1 eV.", "The formation energy is relative to bcc Ba, hcp Mg and grey Sn.", "r²SCAN puts grey tin, the reference for Sn, about 0.1 eV per atom too far below white tin, the metal (against the real difference in Mehl et al., arXiv:2010.07168). So a metal's formation energy can be about 0.1 eV too high for each Sn atom, as our fit to measured intermetallics also finds, with a wide scatter. That changes its energy above the hull only where elemental Sn is a competing phase."], "values": {"formation_energy_eV_per_atom": -0.579, "energy_above_hull_meV_per_atom": 0, "cohesive_energy_eV_per_atom": 2.97, "band_gap_eV": 0.0, "states_at_fermi_level_per_eV_per_atom": 0.21, "unenhanced_sommerfeld_coefficient_mJ_per_K2_per_mol_of_atoms": 0.5, "density_g_per_cm3": 4.76, "volume_Å3_per_atom": 29.55, "magnetic_order": "none", "formation_energy_with_spin_orbit_eV_per_atom": -0.582, "band_gap_with_spin_orbit_eV": 0.0, "states_at_fermi_level_with_spin_orbit_per_eV_per_atom": 0.21, "dimensions_of_bonding": 3, "is_polar": false, "nearest_neighbours_Å": {"Mg–Sn": 2.93, "Sn–Sn": 2.93, "Ba–Sn": 3.76}, "neighbours": {"Ba": "8 Sn at 3.76 Å and 8 Mg at 3.93 Å", "Mg": "4 Sn at 2.93 Å, 4 Mg at 3.47 Å and 4 Ba at 3.93 Å", "Sn": "1 Sn at 2.93 Å, 4 Mg at 2.93 Å and 4 Ba at 3.76 Å"}, "lowest_mixture_of_other_formulas": [{"formula": "Ba2Mg3Sn4", "space_group": "C2/m", "share_of_atoms": 0.45, "formation_energy_eV_per_atom": -0.583, "structure_is_by_analogy": true}, {"formula": "BaMg4Sn3", "space_group": "P4/mmm", "share_of_atoms": 0.4, "formation_energy_eV_per_atom": -0.464, "structure_is_by_analogy": true}, {"formula": "BaMgSn", "space_group": "P4/nmm", "share_of_atoms": 0.15, "formation_energy_eV_per_atom": -0.699}], "energy_above_that_mixture_meV_per_atom": -26}, "structure": {"cell": {"a": 4.903, "c": 12.296}, "sites": [["Ba", "2a", 0, 0, 0], ["Mg", "4d", 0, 0.5, 0.25], ["Sn", "4e", 0, 0, 0.3809]], "relaxed_in": "r²SCAN", "before_relaxation": {"source": "a calculated one from the Alexandria database", "space_group": "I4/mmm", "cell": {"a": 4.929, "c": 12.342}, "sites": [["Ba", "2a", 0, 0, 0], ["Mg", "4d", 0, 0.5, 0.25], ["Sn", "4e", 0, 0, 0.381]]}}, "notes_on_the_results": {"notes": ["Another structure of this formula, one from the Materials Project in space group P4/nmm, lies 1 meV per atom above the crystal, which counts as a tie, and has nearly the same volume.", "The relaxed crystal is itself among the listed phases, one built by analogy with a form of BaMg₂Ge₂.", "No moments survive from a start with parallel spins.", "It has no gap, as the valence and conduction bands overlap, by at least 0.62 eV.", "With spin–orbit coupling it has no gap, as the valence and conduction bands overlap by at least 0.62 eV. Without it there is none, as they overlap by at least 0.62 eV. The two overlaps come from different k-points, so a change in them needn't all be the coupling's."]}, "run_times": {"relaxation_and_ground_state": ["The learned potential PET-MAD, first guess at the structure, which DFT may not use (5 atoms): 14 s on 4 vCPUs (AMD EPYC).", "r²SCAN single point, 4 runs (5 atoms): from 5 s (200 k-points, light settings) to 11 s (576 k-points) on 4 vCPUs (AMD EPYC), summing to 29 s.", "r²SCAN relaxation (5 atoms, 243 k-points, 5 steps): 12 s on 4 vCPUs (AMD EPYC).", "r²SCAN single point with band energies, 3 runs (5 atoms, 288 k-points): from 6 s (bands at 8 k-points) to 10 s (bands at 153 k-points) on 4 vCPUs (AMD EPYC), summing to 24 s.", "r²SCAN single point with band energies (5 atoms, 288 k-points, bands at 461 k-points): 8 s on 16 vCPUs (Intel Xeon).", "r²SCAN single point with density of states (5 atoms, 147 k-points, 1,176-point k-mesh for the density of states): 15 s on 4 vCPUs (AMD EPYC).", "r²SCAN+SOC single point with density of states (5 atoms, 147 k-points, 1,176-point k-mesh for the density of states): 14 s on 16 vCPUs (AMD EPYC).", "r²SCAN+SOC single point with band energies (5 atoms, 147 k-points, bands at 11 k-points): 10 s on 4 vCPUs (AMD EPYC).", "Together these used 13 vCPU-minutes."]}}